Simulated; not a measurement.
{"formula": "Y3CuAl2", "space_group": "P4/mmm", "property": "orbital make-up of the electronic states", "method": {"name": "r²SCAN, with Löwdin's projections of the states", "program": "our DFT code", "known_error": "In our tests on 61 crystals, our DFT code and VASP agreed within 0.05 eV on a centre and 1 point on a share nine times in ten, but another choice of orbitals often changes a share by 10 to 60% of itself, and typically moves a centre by 0.1 eV, or by 0.3 for an early metal's d and 0.7 for a metal's p."}, "notes": ["Our DFT code projects the states on free atoms' orbitals, made orthogonal by Löwdin's method, and our own script averages over energy, so counts and shares are approximate.", "A shell's centre is the mean energy of the middle 80% of its filled states, over all its element's atoms, and its marks are the means around their 10% and 90% points. Its count includes its share of the bonds, so a formally empty shell has one too.", "Energies are from the Fermi level, and states are counted down to −12 eV, or −17 for Y 4d and Al 3p. A shell may have gaps between its marks, so its centre is a mean and needn't be a level. Weight in a distant band can pull a mark far out, and the centre too.", "Densities of states are of both spins, and are converged to about 5%, except beside narrow peaks and in dips. Those at the Fermi level are averaged over about 0.1 eV, so beside a steep edge they take in its tail.", "The rest of the states lies in shells that aren't named, such as most elements' outer s, or in no orbital, as between the atoms. Most metals' empty p shells aren't projected on, so their neighbours' counts and shares take in part of that weight.", "The d shell of Y is wide enough to take in part of the neighbours' states, so its weight in the filled states and at the Fermi level can be too high."], "structure": {"cell": {"a": 3.465, "c": 11.323}, "sites": [["Y", "1a", 0, 0, 0], ["Y", "2g", 0, 0, 0.347], ["Cu", "1d", 0.5, 0.5, 0.5], ["Al", "2h", 0.5, 0.5, 0.1746]], "relaxed_in": "r²SCAN", "starting_structure": "a calculated one from the Alexandria database"}, "values": {"filled_shells": {"Y 4d": {"electrons_per_atom": 2.2, "centre_eV": -1.96, "lower_mark_eV": -4.6, "upper_mark_eV": -0.3}, "Cu 3d": {"electrons_per_atom": 9.7, "centre_eV": -3.12, "lower_mark_eV": -3.4, "upper_mark_eV": -2.6}, "Al 3p": {"electrons_per_atom": 2.3, "centre_eV": -2.0, "lower_mark_eV": -4.8, "upper_mark_eV": -0.5}}, "states_at_the_fermi_level_per_eV_per_atom": 0.57, "mean_states_per_eV_per_atom_in_ranges_from_the_fermi_level": {"−1.5 to 0 eV": 0.62, "−0.3 to 0 eV": 0.59, "0 to 0.3 eV": 0.53, "0 to 1.5 eV": 0.71}, "shares_at_the_fermi_level_percent": {"Y 4d": 68, "Al 3p": 16, "Cu 3d": 5, "the rest": 11}, "states_at_the_fermi_level_per_eV_per_atom_of_its_element": {"Y 4d": 0.78, "Cu 3d": 0.18, "Al 3p": 0.28}}, "ground_state": {"method": "r²SCAN", "program": "our DFT code", "energy_above_hull_meV_per_atom": 46, "magnetic_order": "none"}, "notes_on_the_results": {"notes": ["Within 1.5 eV of the Fermi level the density of states, per eV and atom and averaged over about 0.1 eV, is highest (1.06) at +1.00 eV. Within 1.5 eV of the Fermi level it is lowest (0.47) at +0.35 eV."]}, "run_times": {"this_property": ["Our DFT code, r²SCAN single point with density of states (6 atoms, 400 k-points, 2,166-point k-mesh for the density of states): 31 s on 4 vCPUs (AMD EPYC)."]}}